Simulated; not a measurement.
{"formula": "Cs2RbBiF6", "space_group": "Fm-3m", "property": "Bader charges", "method": {"name": "r²SCAN, with Bader's analysis of the density", "program": "our DFT code", "known_error": "In our tests on over 100 crystals, our DFT code's and VASP's mean charges of an element differed by 0.01 e in the median, and by about 0.3 e at most, in perchlorates, where our DFT code's match a calculation with all the electrons."}, "notes": ["A Bader charge is not an oxidation state: in a salt it's usually smaller, and in an alloy it also counts how the atoms share the space.", "Our own script averages the atoms' charges, and gives any maximum of the density on a bond between two like atoms of a non-metal or metalloid to those atoms.", "The values leave out spin–orbit coupling.", "The remaining notes are on the crystal's structure and ground state.", "A real form can lie above another if it is made at high pressure or temperature. DFT can also misrank two forms, as r²SCAN puts rutile above anatase, and hcp Co above bcc.", "Without spin–orbit coupling, the gap in r²SCAN of a compound of Pb, Bi or Po can be far wider than the real one, as it is in PbTe and Bi₂Te₃.", "With spin–orbit coupling a gap in r²SCAN is usually too narrow, so it needn't be nearer the real one than the gap without."], "values": {"mean_charges_e": {"Cs": 0.93, "Rb": 0.9, "Bi": 2.2, "F": -0.83}, "mean_basin_volumes_Å3": {"Cs": 40.2, "Rb": 24.1, "Bi": 17.1, "F": 19.0}}, "structure": {"cell": {"a": 9.813}, "sites": [["Cs", "8c", 0.25, 0.25, 0.25], ["Rb", "4a", 0, 0, 0], ["Bi", "4b", 0.5, 0.5, 0.5], ["F", "24e", 0.2703, 0, 0]], "relaxed_in": "r²SCAN", "starting_structure": "a measured one from the Crystallography Open Database"}, "ground_state": {"method": "r²SCAN", "program": "our DFT code", "energy_above_hull_meV_per_atom": 19, "magnetic_order": "none"}, "notes_on_the_results": {"notes": ["The remaining notes are on the crystal's structure and ground state.", "The crystal lies 19 meV per atom above another structure of this formula, one from Alexandria in space group P2_1/c."]}, "run_times": {"this_property": ["Our DFT code, r²SCAN single point with Bader charges (10 atoms, 6×6×6 k-mesh): 11 s on 4 vCPUs (AMD EPYC)."]}}